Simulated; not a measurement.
{"formula": "RbGaCr2O8", "space_group": "C2/m", "property": "point defect", "of": {"defect": "O vacancy", "site_is_one_of": [["O", "4i", 0.2278, 0, 0.5518], ["O", "4i", 0.3231, 0, 0.8794], ["O", "8j", 0.0159, 0.2491, 0.327]]}, "method": {"name": "HSE06 supercell at one k-point, with the atoms held where r²SCAN left them after a search in PBEsol, and corrected for its size", "program": "VASP 6.6.1, with our DFT code for the band gap and the permittivities, and pydefect 0.10.1 for the correction", "known_error": "Seven anion vacancies' levels were 0.5 eV from measured ones on average."}, "notes": ["Charges from +2 to 0 were calculated, in a supercell of 48 atoms whose images lie 9.7 Å apart. There, at one mean-value k-point, away from Γ, VASP relaxed ten defect structures with PBEsol, and then, with r²SCAN, the best at each charge that the defect held. A relaxation stops, often at its first step in the second functional, once it is predicted to gain under 4 meV more in the first or 8 meV in the second, and that gain is counted. One that runs out of steps may have up to 50 meV left. The size correction (after Kumagai and Oba) uses a static permittivity of 5.4 to 9.1 by axis.", "Only the nearest neighbours are listed, so longer bonds may be left out.", "In such a compound of Cr, HSE06's gap may be too wide as well as too narrow, and the levels' depths err with it.", "The remaining notes are on the crystal's structure and ground state.", "In a chromate or an alkali metal's vanadate, the gap in r²SCAN can be too wide, as four were by 15 to 23% in our tests."], "caution": "Some of these results are doubtful; see the notes after them.", "structure": {"cell": {"a": 8.59, "b": 5.442, "c": 8.035, "beta": 95.94}, "sites": [["Rb", "2a", 0, 0, 0], ["Ga", "2c", 0, 0, 0.5], ["Cr", "4i", 0.3771, 0, 0.695], ["O", "4i", 0.2278, 0, 0.5518], ["O", "4i", 0.3231, 0, 0.8794], ["O", "8j", 0.0159, 0.2491, 0.327]], "relaxed_in": "r²SCAN", "starting_structure": "a calculated one from the Materials Cloud three-dimensional crystals database, as copied in the data set Massive Atomic Diversity"}, "values": {"host_band_gap_eV": 3.76, "stable_charges": [2, 1, 0], "further_charges_may_be_stable": true, "transition_levels": [{"charges": "+2/+1", "above_valence_band_eV": 1.81, "below_conduction_band_eV": 1.95}, {"charges": "+1/0", "above_valence_band_eV": 3.7, "below_conduction_band_eV": 0.07}]}, "ground_state": {"method": "r²SCAN", "program": "our DFT code", "energy_above_hull_meV_per_atom": 0, "magnetic_order": "none"}, "notes_on_the_results": {"notes": ["VASP then ran HSE06 on three of the defect's structures and on the perfect cell, with the atoms held. Those are the states that were stable in r²SCAN or might become so, and the hybrid hasn't tested any other charge. The valence-band top is the perfect cell's highest level, moved by r²SCAN's step from its k-point to the true top, and the gap of 3.8 eV is HSE06's by our DFT code.", "As the Fermi level rises through the gap, the defect's charge goes from +2 to +1, then 0. (+2/+1) lies 1.81 eV above the valence-band top and 1.95 eV below the conduction-band bottom. (+1/0) lies 3.70 eV above the valence-band top and 0.07 eV below the conduction-band bottom. No negative state was found to be stable in the gap.", "Counting from the valence-band top, the study from r²SCAN's energies, in the same gap, has (+2/+1) at 1.85 eV; (+1/0) at 3.54 eV.", "At a charge of +2, one O atom nearby moves 1.3 Å, to lie between two empty sites, and then has 1 Cr at 1.57 Å, while 2 other O atoms move 1.0 to 1.3 Å towards the site. At a charge of +1, with one unpaired electron and 60% of the atoms' spin on one Cr, one O atom nearby moves 1.3 Å, to lie between two empty sites, and then has 1 Cr at 1.58 Å, while 2 other O atoms move 1.0 to 1.3 Å towards the site. At a charge of 0, its nearest Cr (at first 1.67 Å away) moves about 0.2 Å inwards, and its nearest Ga (at first 1.96 Å away) moves about 0.15 Å inwards.", "At a charge of +1, HSE06 leaves a force of 1.6 eV/Å, net of any in the perfect cell, on an atom, so that state might gain up to some tenths of an eV by relaxing.", "It didn't settle on every site, so a lower one may have been missed. No run was made at a negative charge, since the search stops where PBEsol shows no level of the defect's own for more electrons, so such a state isn't ruled out."]}, "run_times": {"this_property": ["Our DFT code, r²SCAN single point (12 atoms, 48 k-points): 9 s on 4 vCPUs (Intel Xeon).", "Our DFT code, HSE06 single point with band energies (12 atoms, 63 k-points, bands at 5 k-points): 86 s on 16 vCPUs (AMD EPYC).", "Our DFT code, r²SCAN single point with band energies (12 atoms, 108 k-points, bands at 4 k-points): 12 s on 4 vCPUs (Intel Xeon).", "Our DFT code, r²SCAN DFPT Γ-point phonons, permittivity and Born charges with their ground state (12 atoms, 96 k-points, further k-points of its own for the field's response): 29 s on 16 vCPUs (AMD EPYC).", "pydefect, finite-size charge corrections, 10 runs: 1 to 3 s each on 4 vCPUs (AMD EPYC), summing to 17 s.", "Its runs, timed or not, include those on the perfect crystal, and the semilocal search for the defect's structures."]}}